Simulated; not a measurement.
{"formula": "Cs2CdSn3Se8", "space_group": "P2_12_12_1", "property": "point defect", "of": {"defect": "Cs vacancy", "site": ["Cs", "4a", 0.249, 0.8787, 0.0499]}, "method": {"name": "r²SCAN+rVV10 supercell at one k-point, searched from several starting structures in PBEsol, corrected for its size, and set against HSE06's band edges", "program": "VASP 6.6.1, with our DFT code for the band edges and the permittivity, and pydefect 0.10.1 for the correction", "known_error": "This sort of defect wasn't checked systematically, but donors' levels deeper than 0.1 eV were 0.4 eV from measured ones on average, and anion vacancies' 0.6 eV, and localised holes were up to 0.8 eV too deep; formation energies were 0.5 eV off for Schottky and Frenkel pairs, nearly all in halides, and a like calculation of neutral oxygen vacancies was 0.8 eV off."}, "notes": ["The remaining notes are on the crystal's structure and ground state.", "The gap in r²SCAN+rVV10 is typically 20 to 30% too narrow, by our tests."], "caution": "Some of these results are doubtful; see the notes after them.", "values": {"host_band_gap_eV": 2.02, "stable_charges": [0, -1], "further_charges_may_be_stable": true, "transition_levels": [{"charges": "0/-1", "above_valence_band_eV": 0.49, "below_conduction_band_eV": 1.53, "kind": "hole localised at the defect"}], "formation_energy_with_fermi_level_at_valence_band_top_eV": {"0": 1.44, "-1": 1.93}, "formation_energy_with_fermi_level_in_mid_gap_eV": 0.93, "growth_for_these_energies": {"favours_the_defect": "most", "chemical_potentials_from_elements_at_0_K_eV": {"Cs": -2.81}, "in_equilibrium_with": ["elemental Se", "solid CdSe from the Materials Project", "solid SnSe₂ from the Materials Project"]}, "opposite_growth": {"chemical_potentials_from_elements_at_0_K_eV": {"Cs": -2.37}, "in_equilibrium_with": ["solid CdSe from the Materials Project", "solid CsSnSe₂ from Alexandria", "solid Cs₂SnSe₃ from the Materials Project"], "adds_to_formation_energy_eV": 0.44}, "unpaired_electrons": {"0": 1, "-1": 0}, "capture_of_a_carrier": {"charge_before": 0, "captures": "electron", "zero_phonon_line_eV": 1.53, "relaxation_energy_eV": 0.62, "mean_phonon_energy_meV": 15, "huang_rhys_factor": 41.9, "classical_barrier_to_nonradiative_capture_eV": 0.33, "emission_peak_if_radiative_eV": 0.91, "emission_width_at_300_K_eV": 0.43}}, "structure": {"cell": {"a": 7.962, "b": 12.67, "c": 18.559}, "sites": [["Cs", "4a", 0.2442, 0.1844, 0.1565], ["Cs", "4a", 0.249, 0.8787, 0.0499], ["Cd", "4a", 0.0169, 0.9978, 0.3461], ["Sn", "4a", 0.0077, 0.479, 0.6535], ["Sn", "4a", 0.2341, 0.4258, 0.9847], ["Sn", "4a", 0.2393, 0.4433, 0.3231], ["Se", "4a", 0.0088, 0.1163, 0.9499], ["Se", "4a", 0.0151, 0.107, 0.7376], ["Se", "4a", 0.0253, 0.8751, 0.2298], ["Se", "4a", 0.0337, 0.8682, 0.4587], ["Se", "4a", 0.2358, 0.6323, 0.1588], ["Se", "4a", 0.2352, 0.6239, 0.9542], ["Se", "4a", 0.2411, 0.8596, 0.8506], ["Se", "4a", 0.2411, 0.6418, 0.3546]], "relaxed_in": "r²SCAN+rVV10", "starting_structure": "a measured one from the Crystallography Open Database"}, "ground_state": {"method": "r²SCAN+rVV10", "program": "our DFT code", "energy_above_hull_meV_per_atom": 0, "magnetic_order": "none"}, "notes_on_the_results": {"notes": ["Charges from +1 to −1 were calculated, in a supercell of 112 atoms whose images lie 15.0 Å apart. There, at one mean-value k-point, away from Γ, VASP relaxed six defect structures with PBEsol, and then, with r²SCAN+rVV10, the best at each charge that the defect held. A relaxation stops, often at its first step in the second functional, once it is predicted to gain under 4 meV more in the first or 8 meV in the second, and that gain is counted. One that runs out of steps may have up to 50 meV left. The size correction (after Kumagai and Oba) uses a static permittivity taken as 7.8 to 11.7 by axis. In our DFT code's perturbation theory with r²SCAN a polar vibration is too near zero in frequency to fix the permittivity, and that vibration is taken as real and very soft. Of two sites it is on the one that is lowest at a charge of −1, by 0.13 eV in PBEsol. Its other charges were started only there, and on another site its levels may differ.", "Aligned by the mean electrostatic potential, HSE06's valence-band top lies 0.27 eV below r²SCAN+rVV10's, and its conduction-band bottom 0.23 eV above r²SCAN+rVV10's, whose gap is 1.52 eV with the supercell's settings. These values leave out spin–orbit coupling, which narrows the ground state's gap by 0.08 eV. Unless it is said below, a deep level stays put while those edges move, so its depth changes by that edge's shift.", "At the level (0/−1) the hole is localised on a pair of Se that were 4.47 Å apart. Its energy is taken from the orbital that it empties, in the distorted cell with that orbital filled, since r²SCAN would spread it out, and moves with the valence-band top from r²SCAN to HSE06. It isn't known whether the defect can turn positive, since no starting structure put a second hole into the first one's distortion.", "At a charge of −1, its 9 nearest Se (at first 3.69 to 4.09 Å away) move by up to 0.2 Å outwards and 0.1 Å inwards, its nearest Cs (at first 4.35 Å away) moves about 0.4 Å inwards, its nearest Sn (at first 4.48 Å away) moves about 0.05 Å inwards, and its nearest Cd (at first 4.50 Å away) moves about 0.05 Å inwards. At a charge of 0 the defect has the localised hole. It is shared by two Se, which close from 4.47 to 3.64 Å and hold 44% and 33% of its orbital.", "At a charge of 0 the defect can capture an electron from the conduction-band bottom, which frees 1.53 eV. The atoms then move, by 10.6 amu^½ Å in mass-weighted distance, and give 0.62 eV to phonons, so the emission peaks at 0.91 eV. Of that relaxation, 0.09 eV is the correction for the cell's size, mostly for the ions' polarisation beyond it. The motion and its forces are only those within the cell. By the forces that set off that motion, the phonons' mean energy is 15 meV, and so the Huang–Rhys factor is 42. That makes the band 0.22 eV wide at half its height in the cold, and 0.43 eV at 300 K. The two states' parabolas cross 0.33 eV up, which is the classical barrier to capture without light. Any error in HSE06's gap passes into these energies. Stiff modes rule the phonons' mean energy, so the Huang–Rhys factor is a lower bound. In our tests in GaN, this method's emission peaks were 0.15 to 0.9 eV too low.", "With the Fermi level at the valence-band top, Cd on Cs's site and a distant vacancy of Cd together cost 0.7 eV less, so there this vacancy may turn into such a pair.", "With the Fermi level less than 0.08 eV below the conduction-band bottom its energy is below zero, so it would form until it had pushed the Fermi level back."]}, "run_times": {"this_property": ["Our DFT code, r²SCAN single point, 2 runs (56 atoms): 22 s (6 k-points) and 2.6 min (24 k-points) on 16 vCPUs.", "Our DFT code, r²SCAN single point with band energies, 3 runs (56 atoms, 6 k-points): from 2.4 min (bands at 27 k-points) to 6.4 min (bands at 14 k-points) on 16 vCPUs (Intel Xeon), summing to 13 min.", "Our DFT code, HSE06 single point with band energies (56 atoms, 4 k-points, bands at 1 k-point): 24 min on 32 vCPUs (Intel Xeon).", "Our DFT code, r²SCAN single point with band energies (56 atoms, 18 k-points, bands at 4 k-points): 55 s on 16 vCPUs (AMD EPYC).", "Our DFT code, r²SCAN DFPT Γ-point phonons, permittivity and Born charges with their ground state (56 atoms, 12 k-points, 24-point k-mesh for the density and further k-points of its own for the field's response): 31 min on 16 vCPUs (AMD EPYC).", "pydefect, finite-size charge corrections, 13 runs: 2 to 7 s each on 4 vCPUs (AMD EPYC), summing to 55 s.", "Its runs, timed or not, include those on the perfect crystal, and any on an element, but not those behind its hull of competing phases."]}}